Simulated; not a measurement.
{"formula": "Co3Se4O10Cl2", "space_group": "C2/m", "property": "band gap and magnetic moments under pressure", "method": {"name": "r²SCAN+U (U = 2.3 eV on Co), from cells of slightly less and more volume with the shape and atoms relaxed, at 0 K", "program": "dft", "known_error": "In our tests of r²SCAN on nine mostly stiff crystals without moments, the gap's dE/d ln V was on average 1.0 eV from the measured one and its dE/dP 7 meV per GPa, though a soft crystal's error per GPa can be many times that, and those tests say nothing of a magnet's slopes."}, "notes": ["The remaining notes are on the crystal's structure and ground state.", "In our tests on oxides, the gap in r²SCAN with a U missed measured ones by 0.5 eV on average, and was about as often too wide as too narrow.", "r²SCAN+U can choose the wrong magnetic order, or give one to a crystal that really has none."], "caution": "Some of these results are doubtful; see the notes after them.", "values": {"gap_slope_with_pressure_meV_per_GPa": -38.9, "gap_slope_with_log_volume_eV": 1.58, "least_direct_gap_slope_with_log_volume_eV": 0.65, "log_moment_slope_with_log_volume": 0.03, "hydrostatic_bulk_modulus_GPa": 40.6}, "structure": {"cell": {"a": 7.261, "b": 13.992, "c": 5.88, "beta": 107.32}, "sites": [["Co", "2a", 0, 0, 0], ["Co", "4h", 0, 0.1285, 0.5], ["Se", "8j", 0.1521, 0.3386, 0.7749], ["Cl", "4i", 0.2103, 0, 0.7482], ["O", "4h", 0, 0.387, 0.5], ["O", "8j", 0.1403, 0.1085, 0.2363], ["O", "8j", 0.1877, 0.2253, 0.7126]], "relaxed_in": "r²SCAN+U (U = 2.3 eV on Co)", "starting_structure": "a calculated one from the Materials Project"}, "ground_state": {"method": "r²SCAN+U", "program": "dft", "energy_above_hull_meV_per_atom": 0, "band_gap_eV": 3.24, "magnetic_order": "ferrimagnetic"}, "notes_on_the_results": {"notes": ["With 2% less and more volume (steps of 0.02 in ln V), and the shape and atoms relaxed, in the same magnetic order, the pressure changes by +0.85 and −0.77 GPa, which is a bulk modulus of 40.6 GPa. Each 1% of volume changes a by 0.54%, b by 0.19% and c by 0.36%, and the angles too.", "The r²SCAN+U gap changes by −34 meV when squeezed and by +29 meV when stretched, so dE/d ln V is 1.58 eV and dE/dP is −38.9 meV per GPa.", "The least direct gap changes by −15 meV when squeezed and by +12 meV when stretched, so its dE/d ln V is 0.65 eV and its dE/dP is −16.1 meV per GPa.", "The integral of the spin density's size, which is 0.47 μB per atom, changes by −0.06% when squeezed and by +0.06% when stretched, so d ln m/d ln V is 0.03. The net moment doesn't change.", "A slope of under 1 eV in the volume is within the method's error, so even its sign is unsure."]}, "run_times": {"this_property": ["r²SCAN+U relaxation in a fixed cell, 7 runs (19 atoms, 150 k-points, spin-polarised): from 67 s (2 steps) to 6.2 min (6 steps) on 16 vCPUs (AMD EPYC), summing to 20 min.", "r²SCAN+U single point with band energies, 3 runs (19 atoms, 150 k-points, spin-polarised): from 51 s (bands at 48 k-points) to 55 s (bands at 47 k-points) on 16 vCPUs (AMD EPYC), summing to 2.6 min.", "Together these used 6.0 vCPU-hours."]}}